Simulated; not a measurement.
{"formula": "RhTaO4", "space_group": "I4_1md", "property": "surface energy and band edges", "of": {"face": "(1 0 0)", "termination": "O, with RhTaO2 at 1.33 Å beneath it as cut"}, "method": {"name": "r²SCAN on a slab, with HSE06 for the band edges that are marked so", "program": "dft", "known_error": "In our tests on ten faces, ionisation energies were on average 0.4 eV off in HSE06 and 0.8 in r²SCAN, and up to 1.1 and 1.7 too low (MgO), and seven faces' affinities 0.3 and 0.4 eV off on average, and up to 0.9 and 1.2; the surface energy is untested."}, "notes": ["The band edges given are the crystal's own.", "The surface stress is rough: in our test on one face of a metal, it went from 0.8 to 1.9 N/m with the mesh and the thickness.", "The cut breaks 5.0 Rh–O (1.99 Å) and 5.0 Ta–O (2.02 Å) bonds per nm², for the two new faces together.", "The slab is bare and stoichiometric. A learned potential (PET-OMat) chose its cut and starting positions, from which r²SCAN relaxed it, with its middle held. A reconstruction may have been missed.", "The values leave out spin–orbit coupling.", "The remaining notes are on the crystal's structure and ground state.", "In our tests on compounds of Rh, Ir, Pd, Pt or Au with oxygen or a halogen, the gap in r²SCAN was typically 30 to 50% narrower than HSE06's, which may itself be too wide."], "caution": "Some of these results are doubtful; see the notes after them.", "values": {"surface_energy_J_per_m2": 1.31, "ionisation_energy_eV": 6.46, "electron_affinity_eV": 5.12, "ionisation_energy_hse06_eV": 7.51, "electron_affinity_hse06_eV": 4.77, "work_function_eV": 6.21, "gap_at_face_eV": 0.0, "tensile_surface_stress_averaged_over_directions_N_per_m": 1.0, "outer_atoms_move_out_from_slab_middle_A": {"O": {"least": -0.05, "greatest": 0.07}}}, "structure": {"cell": {"a": 6.681, "c": 6.031}, "sites": [["Rh", "4a", 0, 0, 0], ["Ta", "4a", 0, 0, 0.4871], ["O", "8b", 0, 0.1972, 0.7416], ["O", "8b", 0, 0.2016, 0.2599]], "relaxed_in": "r²SCAN", "starting_structure": "a calculated one from the Materials Project", "slab": {"atoms": 72, "thickness_A": 20.0, "surface_cell": {"a": 6.03, "b": 6.68, "gamma": 90.0}}}, "ground_state": {"method": "r²SCAN", "program": "dft", "energy_above_hull_meV_per_atom": 12, "magnetic_order": "none"}, "notes_on_the_results": {"notes": ["The face has states of its own at the Fermi level. Moments or a larger reconstruction could open a gap and lower the energy.", "HSE06 was run on a mesh that is coarse for a slab with no gap, so its band edges are less sure.", "The surface stress isn't converged with thickness: a thinner slab gives 1.5 N/m.", "The remaining notes are on the crystal's structure and ground state.", "The crystal lies 12 meV per atom above another structure of this formula, one from our own calculations in space group P-42_1m."]}, "run_times": {"this_property": ["The learned potential PET-OMat, first guess at the structure, which DFT may not use (12 atoms): 9 s on 4 vCPUs (AMD EPYC).", "The learned potential PET-OMat, screening and relaxations of candidate slabs, 3 runs (at most 128 atoms): from 54 s (1 face) to 4.9 min (13 faces) on 16 vCPUs (Intel Xeon), summing to 7.7 min.", "r²SCAN relaxation in a fixed cell, 7 runs (cell with vacuum): from 22 s (36 atoms, 9 k-points, 6 steps) to 9.9 min (120 atoms, 28 k-points, 9 steps) on 16 vCPUs (Intel Xeon), summing to 20 min.", "r²SCAN single point, 13 runs: from 20 s (36 atoms, 25 k-points, cell with vacuum) to 15 min (120 atoms, 50 k-points, cell with vacuum) on 16 vCPUs, summing to 44 min.", "r²SCAN single point, 6 runs: from 14 s (12 atoms, 96 k-points) to 46 s (48 atoms, 9 k-points, cell with vacuum) on 4 vCPUs (Intel Xeon), summing to 3.1 min.", "r²SCAN single point with band energies, 2 runs (25 k-points, cell with vacuum): 2.1 min (60 atoms, bands at 38 k-points) and 5.1 min (72 atoms, bands at 16 k-points) on 16 vCPUs (Intel Xeon).", "r²SCAN single point with band energies, 2 runs (12 atoms, bands at 1 k-point): 8 s (45 k-points) and 10 s (5×5×5 k-mesh) on 4 vCPUs (Intel Xeon).", "HSE06 single point with band energies (12 atoms, 5×5×5 k-mesh, bands at 3 k-points): 42 s on 16 vCPUs (Intel Xeon).", "HSE06 single point, 3 runs (cell with vacuum): from 76 s (36 atoms, 9 k-points) to 6.5 min (72 atoms, 8 k-points) on 16 vCPUs (Intel Xeon), summing to 10 min.", "Together these used 24 vCPU-hours.", "These runs were for 4 cuts of its faces together."]}}